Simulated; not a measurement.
{"formula": "EuNbO4", "space_group": "C2/c", "property": "orbital make-up of the electronic states", "method": {"name": "r²SCAN, with Löwdin's projections of the states", "program": "our DFT code", "known_error": "In our tests on 61 crystals, our DFT code and VASP agreed within 0.05 eV on a centre and 1 point on a share nine times in ten, but another choice of orbitals often changes a share by 10 to 60% of itself, and typically moves a centre by 0.1 eV, or by 0.3 for an early metal's d and 0.7 for a metal's p."}, "notes": ["Our DFT code projects the states on free atoms' orbitals, made orthogonal by Löwdin's method, and our own script averages over energy, so counts and shares are approximate.", "A shell's centre is the mean energy of the middle 80% of its filled states, over all its element's atoms, and its marks are the means around their 10% and 90% points. Its count includes its share of the bonds, so a formally empty shell has one too.", "What a shell has below the lowest energy that is counted, as in the 2s bands of N, O and F, is left out, so its count can be short.", "Energies are from the valence-band top, and states are counted down to −12 eV. A shell may have gaps between its marks, so its centre is a mean and needn't be a level. Weight in a distant band can pull a mark far out, and the centre too.", "The shares of the highest filled and the lowest empty state are means over any states that are degenerate with them. Those within 0.3 eV can differ, since a flatter band nearby can outweigh that state.", "The rest of the states lies in shells that aren't named, such as most elements' outer s, or in no orbital, as between the atoms. Most metals' empty p shells aren't projected on, so their neighbours' counts and shares take in part of that weight.", "The d shell of Eu is wide enough to take in part of the neighbours' states, so its weight in the filled states can be too high.", "These states are calculated without spin–orbit coupling, which would split Eu 4f.", "The remaining notes are on the crystal's structure and ground state.", "r²SCAN puts Eu's filled 4f levels too high, which narrows the gap of a compound of divalent Eu or closes it, and its volume can be 5% too small. It also binds trivalent Eu too weakly, by about 0.6 eV for each Eu atom beyond its usual error, in our test against measurement.", "Beside the open 4f shell of trivalent Ce, Eu or Yb, the gap in r²SCAN usually opens at the 4f levels, and was 4 to 8 times too narrow in our tests on five oxides.", "r²SCAN can choose the wrong magnetic order, or give one to a crystal that really has none."], "caution": "The crystal's structure or ground state is in some doubt; see the notes after the results.", "values": {"filled_shells": {"Eu 5d": {"electrons_per_atom": 1.1, "centre_eV": -3.2, "lower_mark_eV": -4.5, "upper_mark_eV": -1.4}, "Eu 4f": {"electrons_per_atom": 6.2, "centre_eV": -0.92, "lower_mark_eV": -1.8, "upper_mark_eV": -0.3}, "Nb 4d": {"electrons_per_atom": 2.6, "centre_eV": -3.7, "lower_mark_eV": -4.6, "upper_mark_eV": -2.1}, "O 2p": {"electrons_per_atom": 4.8, "centre_eV": -2.41, "lower_mark_eV": -4.3, "upper_mark_eV": -0.8}}, "shares_within_0.3_eV_of_the_valence_band_top_percent": {"Eu 4f": 63, "O 2p": 34, "Nb 4d": 1, "Eu 5d": 1, "the rest": 2}, "shares_within_0.3_eV_of_the_conduction_band_bottom_percent": {"Eu 4f": 86, "O 2p": 10, "Nb 4d": 1, "Eu 5d": 1, "the rest": 2}, "shares_of_the_highest_filled_state_percent": {"O 2p": 57, "Eu 4f": 40, "the rest": 2}, "shares_of_the_lowest_empty_state_percent": {"Eu 4f": 91, "O 2p": 5, "Nb 4d": 2, "the rest": 2}, "other_spins_edge_below_the_valence_band_top_eV": 0.39, "other_spins_edge_above_the_conduction_band_bottom_eV": 3.26, "top_and_bottom_have_opposite_spins": false}, "structure": {"cell": {"a": 7.168, "b": 11.105, "c": 5.141, "beta": 131.48}, "sites": [["Eu", "4e", 0, 0.1283, 0.25], ["Nb", "4e", 0, 0.6069, 0.25], ["O", "8f", 0.1573, 0.2899, 0.6644], ["O", "8f", 0.2417, 0.4686, 0.1954]], "relaxed_in": "r²SCAN", "starting_structure": "a calculated one from the Materials Project"}, "ground_state": {"method": "r²SCAN", "program": "our DFT code", "energy_above_hull_meV_per_atom": 0, "magnetic_order": "ferromagnetic", "kind_of_order_is_decided_in_this_method": false}, "notes_on_the_results": {"notes": ["The remaining notes are on the crystal's structure and ground state.", "Its Eu has a moment of about 6 μB, which marks it as trivalent, or nearly so. The real trivalent ion has no moment in its ground state, since its orbital moment, which is left out here, cancels its spin. r²SCAN also puts its one empty majority-spin 4f level at or just above the Fermi level, which closes any real gap or makes it far too narrow.", "The magnetic order is undecided, since the lowest states are too close to rank with confidence.", "The gap depends on the order: in r²SCAN and on the same k-points, another state, with opposed spins and no net moment, has a gap that is 0.21 eV wider."]}, "run_times": {"this_property": ["Our DFT code, r²SCAN single point with density of states (12 atoms, 7×7×7 k-mesh, 12×12×12 k-mesh for the density of states, spin-polarised): 80 s on 16 vCPUs (AMD EPYC)."]}}